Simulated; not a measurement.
{"formula": "Cu2PtO5", "space_group": "C2/c", "property": "relaxed structure and formation energy", "method": {"name": "r²SCAN", "program": "our DFT code", "known_error": "On oxides and halides in our tests, it missed measured formation enthalpies by 0.07 eV per atom and volumes by 1% on average. Its competing phases and elements may have used any of our builds. Put on one zero, their energies agreed within 0.13 meV per atom in nine of ten, but about one magnetic run in fifty ended in another state."}, "notes": ["A learned potential took the relaxation's first steps, and DFT finished it. No distortion of lower symmetry was looked for, except any that an order of spins or orbitals brings, so the crystal may be unstable against one.", "The values with spin–orbit coupling rest on a further run, with no atom moved and the spins started along c. All the others leave it out. In our tests on six compounds, our DFT code and VASP differed by 0.01 eV per atom on average in the coupling's effect on the formation energy.", "The hull is built from a list of measured and predicted phases of these elements, in the same method. Most of those were relaxed by a learned potential and then loosely by DFT, which in a few left the potential's cell as it was.", "In our tests the cohesive energies of 22 transition metals missed by 0.4 eV per atom on average, and a compound carries its elements' errors in proportion.", "A label such as O1 counts that element's sites, in the structure's order.", "The formation energy is relative to fcc Cu, fcc Pt and O₂ molecules.", "Our list of phases has no other structure of this formula, so none was compared.", "Without a U, r²SCAN can turn an insulating oxide or halide with moments into a metal.", "r²SCAN can give a metal moments that are too large, or that the real one lacks, and can choose the wrong order."], "caution": "Some of these results are doubtful; see the notes after them.", "values": {"formation_energy_eV_per_atom": -0.56, "energy_above_hull_meV_per_atom": 65, "cohesive_energy_eV_per_atom": 4.02, "band_gap_eV": 0.0, "states_at_fermi_level_per_eV_per_atom": 0.22, "unenhanced_sommerfeld_coefficient_mJ_per_K2_per_mol_of_atoms": 0.53, "density_g_per_cm3": 8.15, "volume_Å3_per_atom": 10.24, "magnetic_order": "antiferromagnetic", "kind_of_order_is_decided_in_this_method": true, "net_moment_μB_per_formula_unit": 0.0, "formation_energy_with_spin_orbit_eV_per_atom": -0.572, "band_gap_with_spin_orbit_eV": 0.0, "states_at_fermi_level_with_spin_orbit_per_eV_per_atom": 0.23, "dimensions_of_bonding": 3, "is_polar": false, "nearest_neighbours_Å": {"Cu–O": 1.89, "Pt–O": 1.96}, "neighbours": {"Cu": "6 O at 1.89 to 2.14 Å [CuO₆ octahedron, uneven bonds, angles 77 to 103°]", "Pt": "6 O (2 at 1.96 and 4 at 2.01 Å) [PtO₆ octahedron, angles 81 to 99°]", "O1": "2 Pt at 2.01 Å and 2 Cu at 2.14 Å", "O2": "3 Cu (1 at 1.98, 1 at 1.99 and 1 at 2.11 Å) and 1 Pt at 2.01 Å", "O3": "2 Cu at 1.89 and 1.92 Å and 1 Pt at 1.96 Å"}, "shortest_distances_of_other_pairs_Å": {"Cu–Cu": 2.69, "Cu–Pt": 2.97, "Pt–Pt": 3.51}, "lowest_mixture_of_other_formulas": [{"formula": "Cu3O4", "space_group": "P2_1/c", "share_of_atoms": 0.583, "formation_energy_eV_per_atom": -0.668, "structure_is_by_analogy": true}, {"formula": "PtO2", "space_group": "Pnnm", "share_of_atoms": 0.375, "formation_energy_eV_per_atom": -0.625, "structure_is_from": "the Materials Project"}, {"formula": "O2", "space_group": "C2/m", "share_of_atoms": 0.042, "formation_energy_eV_per_atom": -0.028, "structure_is_from": "the Materials Project"}], "energy_above_that_mixture_meV_per_atom": 65}, "structure": {"cell": {"a": 9.697, "b": 5.147, "c": 7.021, "beta": 110.79}, "sites": [["Cu", "8f", 0.1289, 0.4857, 0.2191], ["Pt", "4a", 0, 0, 0], ["O", "4e", 0, 0.8087, 0.25], ["O", "8f", 0.0822, 0.3405, 0.4496], ["O", "8f", 0.1921, 0.1616, 0.1428]], "relaxed_in": "r²SCAN", "before_relaxation": {"source": "a calculated one from the Alexandria database", "space_group": "C2/c", "cell": {"a": 9.785, "b": 5.382, "c": 7.112, "beta": 112.18}, "sites": [["Cu", "8f", 0.1294, 0.4774, 0.2158], ["Pt", "4a", 0, 0, 0], ["O", "4e", 0, 0.8223, 0.25], ["O", "8f", 0.0719, 0.3393, 0.4464], ["O", "8f", 0.1957, 0.149, 0.1524]]}}, "notes_on_the_results": {"notes": ["The states at the Fermi level are averaged over about 0.1 eV. Its bands overlap so little that this average may be what gives it most of them, so they and the Sommerfeld coefficient are only rough.", "Through its 6 O, Cu shares a face with 1 Cu, edges with 1 Cu and 2 Pt, and corners with 4 Cu (Cu–O–Cu 125 to 127°) and 3 Pt. Through its 6 O, Pt shares edges with 4 Cu, and corners with 6 Cu and 2 Pt (Pt–O–Pt 121°).", "In its magnetic order, a distortion strains the crystal by up to 0.3% and shifts atoms by up to 0.04 Å, which is averaged out in the structure that is given. Before that averaging, half of Cu has 6 O at 1.88 to 2.14 Å and half has 6 O at 1.90 to 2.13 Å.", "Any gap is under 0.05 eV, as the valence and conduction bands touch or nearly do.", "With spin–orbit coupling it has no gap, as the valence and conduction bands touch. Without it there is none, as they overlap by at least 0.02 eV."]}, "run_times": {"relaxation_and_ground_state": ["The learned potential PET-MAD, first guess at the structure, which DFT may not use (16 atoms): 15 s on 4 vCPUs (AMD EPYC).", "Our DFT code, r²SCAN single point, 2 runs (16 atoms): 11 s (192 k-points, light settings) and 19 s (60 k-points, spin-polarised) on 4 vCPUs (AMD EPYC).", "Our DFT code, r²SCAN single point, 28 runs (spin-polarised): from 11 s (16 atoms, 192 k-points, light settings) to 87 s (16 atoms, 540 k-points) on 16 vCPUs (AMD EPYC), summing to 11 min.", "Our DFT code, r²SCAN relaxation, 3 runs (spin-polarised, 6 steps): from 24 s to 62 s (both of those: 16 atoms, 245 k-points) on 16 vCPUs (AMD EPYC), summing to 2.3 min.", "Our DFT code, r²SCAN single point with band energies, 3 runs (32 atoms, 270 k-points, spin-polarised): from 1.8 min (bands at 30 k-points) to 3.4 min (bands at 370 k-points) on 16 vCPUs (AMD EPYC), summing to 7.1 min.", "Our DFT code, r²SCAN single point with density of states (32 atoms, 72 k-points, 576-point k-mesh for the density of states, spin-polarised): 80 s on 16 vCPUs (AMD EPYC).", "Our DFT code, r²SCAN+SOC single point with density of states (32 atoms, 72 k-points, 576-point k-mesh for the density of states): 6.0 min on 16 vCPUs (AMD EPYC).", "Our DFT code, r²SCAN+SOC single point with band energies (32 atoms, 72 k-points, bands at 15 k-points): 1.9 min on 16 vCPUs (AMD EPYC).", "Together these used 7.9 vCPU-hours."]}}